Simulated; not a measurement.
{"formula": "BaPdScTe3", "space_group": "P2_1/m", "property": "plasma frequency and Fermi velocity", "method": {"name": "r²SCAN+rVV10", "program": "The DFT code and BoltzTraP2 26.3.1", "known_error": "In our tests on 28 metals, its plasma frequencies missed the measured ones by 13% in the median and were mostly too high, most of all in the magnets Fe and FeSn, at 1.7 and 2.6 times the measured."}, "notes": ["BoltzTraP2 interpolated the bands from 428 irreducible k-points. The sums over the Fermi surface are at 300 K, without spin–orbit coupling. The plasma frequency is Drude's, unscreened. All electrons are taken to have one mean free path λ, which isn't calculated. Correlations that make electrons heavier are left out."], "structure": {"cell": {"a": 8.861, "b": 4.348, "c": 9.843, "beta": 105.82}, "sites": [["Ba", "2e", 0.1967, 0.25, 0.2551], ["Pd", "2e", 0.082, 0.25, 0.5826], ["Sc", "2e", 0.6798, 0.25, 0.1522], ["Te", "2e", 0.1107, 0.25, 0.8758], ["Te", "2e", 0.5462, 0.25, 0.841], ["Te", "2e", 0.7654, 0.25, 0.4576]], "relaxed_in": "r²SCAN+rVV10", "starting_structure": "a calculated one from the Alexandria database"}, "values": {"plasma_frequency_eV": 1.61, "rms_fermi_velocity_1e5_m_per_s": 3.15, "resistivity_times_mean_free_path_1e-16_ohm_m2": 61.3, "lowest_plasma_frequency_eV": 0.81, "highest_plasma_frequency_eV": 2.43, "resistivity_times_mean_free_path_along_best_axis_1e-16_ohm_m2": 28.2, "resistivity_times_mean_free_path_along_worst_axis_1e-16_ohm_m2": 203}, "ground_state": {"method": "r²SCAN+rVV10", "program": "dft", "energy_above_hull_meV_per_atom": 58, "magnetic_order": "none"}, "notes_on_the_results": {"notes": ["The plasma frequency is 2.43 eV along b, 1.11 at 6° from the normal to the ab plane and 0.81 at 6° from a, with a root mean square of 1.61. On their own k-mesh, these sums have 0.30 states per eV and atom at the Fermi level.", "The resistivity times λ is 28.2 × 10⁻¹⁶ Ω m² along b, 117 at 4° from the normal to the ab plane and 203 at 4° from a, with a harmonic mean of 61.3."]}, "run_times": {"this_property": ["r²SCAN+rVV10 single point with band energies, 5 runs (12 atoms, 144 k-points): from 21 s (bands at 64 k-points) to 34 s (bands at 428 k-points) on 16 vCPUs (AMD EPYC), summing to 2.2 min.", "BoltzTraP2, band interpolation and Boltzmann transport, 3 runs (12 atoms, 5 bands): from 2 s (64 irreducible k-points) to 3 s (428 irreducible k-points) on 4 vCPUs (AMD EPYC), summing to 7 s.", "Together these used 36 vCPU-minutes."]}}